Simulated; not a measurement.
{"formula": "KLuTe2", "space_group": "P6_3/mmc", "property": "refractive index and optical absorption", "method": {"name": "r²SCAN+rVV10 by independent particles, moved to HSE06's gap, without excitons, local fields, phonons or spin–orbit coupling", "program": "dft", "known_error": "In our tests on 54 crystals with direct gaps over 1.2 eV, it missed the refractive index measured below the gap by 3% on average, while Abbe numbers were about a quarter too high, and absorption near the edge was often only half the measured."}, "notes": ["If p, d or f levels of Te form a band edge, spin–orbit coupling mixes them, which can brighten a weak or forbidden transition, though not one that parity forbids, and can shrink the spread between polarisations.", "The onsets share the error of HSE06's gap. In our tests on 150 semiconductors to which it gave 1 to 4 eV, HSE06 missed the measured gap by 0.3 eV on average, and was up to about 1 eV too narrow in ionic ones.", "Coordinates of k are in the reciprocal axes of the conventional cell.", "The remaining notes are on the crystal's structure and ground state.", "The gap in r²SCAN+rVV10 is typically 20 to 30% too narrow, by our tests.", "With spin–orbit coupling a gap in r²SCAN+rVV10 is usually too narrow, so it needn't be nearer the real one than the gap without."], "caution": "Some of these results are doubtful; see the notes after them.", "structure": {"cell": {"a": 4.374, "c": 16.318}, "sites": [["K", "2c", "1/3", "2/3", 0.25], ["Lu", "2a", 0, 0, 0], ["Te", "4f", "1/3", "2/3", 0.6033]], "relaxed_in": "r²SCAN+rVV10", "starting_structure": "a calculated one from the Alexandria database"}, "values": {"refractive_index_at_long_wavelengths": 2.49, "electronic_permittivity": 6.2, "refractive_index_at_589_nm": 2.74, "refractive_index_at_589_nm_by_polarisation": {"across c": 2.81, "along c": 2.58}, "birefringence_at_long_wavelengths": 0.141, "birefringence_at_589_nm": 0.232, "abbe_number": null, "onset_of_direct_absorption_at_1_per_μm_eV": 3.03, "onset_above_band_gap_eV": 1.02, "onset_of_direct_absorption_at_10_per_μm_eV": 3.19, "direct_absorption_at_589_nm_per_μm": 0, "efficiency_of_an_ideal_solar_cell_0.5_μm_thick_by_direct_absorption_percent": 2.6}, "ground_state": {"method": "r²SCAN+rVV10", "program": "dft", "energy_above_hull_meV_per_atom": 8, "magnetic_order": "none"}, "notes_on_the_results": {"notes": ["Every transition is moved up by 0.45 eV, which makes the least direct gap 2.99 eV, as in HSE06. The band gap in HSE06 is 2.01 eV, and without phonons nothing is absorbed between the two.", "The transition across r²SCAN+rVV10's least direct gap, at a point near k = (0.27, 0, 0), is weak: its Kane energy 2|p|²/m is 0.37 eV, as a mean over polarisations (0.00 across c and 1.1 along c). The first transition at that point whose mean Kane energy is 1 eV or more lies 0.21 eV higher.", "Some polarisation reaches 1 per μm at 2.99 eV, and at 3.15 eV all of them do, a spread of 0.16 eV. By axis, it is first reached at 3.15 eV across c and 2.99 eV along c.", "Up to 10 eV, the mean ε₂, smoothed by 0.1 eV, has peaks of 12 at 3.4 eV, 9.3 at 5.6 eV and 10 at 6.8 eV.", "The mean index rises by 0.2584 from 656 to 486 nm, for an Abbe number of 6.7, which doesn't count, since with phonons the crystal would absorb some of that light across its indirect gap.", "Sunlight (AM1.5G) offers 14.4 mA/cm² above the band gap of 2.01 eV, of which a film 500 nm thick on a mirror, with no reflection at its front, absorbs 1.7 by direct transitions. With only the radiative loss of a perfect absorber with that gap, a film's efficiency would be 2.6%. With so indirect a gap a real film also absorbs with a phonon's help, as silicon does, and could be far more efficient.", "Spin–orbit coupling, which is left out, narrows the least direct gap by 0.30 eV, and may move the onsets by as much. A solar cell's efficiency could be far from this one.", "The remaining notes are on the crystal's structure and ground state.", "The crystal lies 8 meV per atom above another structure of this formula, one built by analogy with a form of KErTe₂, in space group R-3m."]}, "run_times": {"this_property": ["HSE06 single point with band energies (8 atoms, 54 k-points, bands at 3 k-points): 41 s on 16 vCPUs (Intel Xeon).", "r²SCAN+rVV10 single point with independent-particle optics (8 atoms, 98 k-points, 123 bands, k·p interpolation between the k-points): 2.0 min on 4 vCPUs (Intel Xeon).", "r²SCAN+rVV10 single point with independent-particle optics (8 atoms, 98 k-points, 1 k-point for the optics, 30 empty bands): 60 s on 4 vCPUs (Intel Xeon).", "Together these used 23 vCPU-minutes."]}}